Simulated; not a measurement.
{"material": "monolayer BiOCl on HfSiS", "family": "contacts to monolayer semiconductors", "design": {"channel": "BiOCl", "contact": "HfSiS", "face": null}, "system": "monolayer BiOCl on HfSiS", "channel": "BiOCl", "contact": "HfSiS", "contact_structure": "ZrSiS type", "contact_face": "(001)", "method": "One unstrained sheet on a slab of the contact, relaxed in r²SCAN+rVV10 by our DFT code, with 0.1 eV of Gaussian smearing, from a structure that the learned potential PET-MAD had chosen and relaxed. The Fermi level and the electrostatic potential are from r²SCAN+rVV10 single points in our DFT code. The work of separation is from r²SCAN+rVV10 single points on the whole and its two parts, in our DFT code. The free sheet's HSE06 band edges, from our DFT code, with spin–orbit shifts from HSE06 runs with and without the coupling in our DFT code, are placed by the electrostatic potential at the sheet's innermost atoms. The values are the cells' weighted mean. The check against measurements used spin–orbit shifts from r²SCAN+rVV10 in VASP, and wasn't repeated with the shifts that are used here.", "check_against_measurements": {"summary": "Against published spectra of 18 monolayers on clean conductors (such as those of Bruix et al.), hole barriers were 0.20 eV off (root mean square, and 0.64 at worst), and the change from one channel to another 0.13 eV off, while three monolayer transistors' electron barriers (Xing et al. and Liu et al.) were 0.16 to 0.63 eV under the calculated ones. The change from one contact to another is much less sure: in those spectra it was 0.23 eV off, no better than predicting no change (0.20), and in devices, mostly of thicker flakes that were calculated as one sheet, it was 0.34 eV off against 0.42, a gain that rests on one laboratory's series, with only 5 of 14 large calculated changes measured at half their size or more. One more measured contact gave no result, as its relaxation didn't settle. A later comparison, with one spectrum each of MoSSe, WSSe, PtTe₂, phosphorene, arsenene and PbI₂ (such as that of Sakano et al.), was worse: their hole barriers were 0.38 eV off (0.73 for phosphorene), and a change of channel 0.41 eV, against 0.73 for predicting none. Beyond those, only the dichalcogenides of Mo and W, PtSe₂, InSe and GaSe were compared. The other properties, the metallic compounds and most of the other contacts weren't.", "properties": {"electron barrier": {"bar": "missed, with an error of 0.23 eV in a change of contact in spectra, against 0.20 for predicting no change, though it met the bar in devices and, over all the spectra, for a change of channel", "least_change_taken_as_resolved": "0.45 eV"}, "hole barrier": {"bar": "missed, with an error of 0.23 eV in a change of contact in spectra, against 0.20 for predicting no change, though it met the bar in devices and, over all the spectra, for a change of channel", "least_change_taken_as_resolved": "0.45 eV"}}, "failed": {"a barrier's change between two contacts, against spectra": "an error in a change of 0.23 eV, against a bar of 0.40 and 0.20 for predicting no change, though it beat that against devices"}}, "limits": "This is an ideal, clean and static contact to an undoped sheet, unlike a metal that is evaporated straight onto one. The free sheet's edges are moved rigidly, which leaves out the contact's screening of the gap and the mixing of their states. Barriers read from transistors can be far lower. Only pure Fe, Co and Ni have spin, and no charge density wave is looked for, though a contact's free top layer can relax into one. The sheet can shift one thin slab's work function by up to about 0.3 eV.", "definitions": "The electron barrier is the sheet's conduction edge less the Fermi level, and the hole barrier the Fermi level less its valence edge. The spacing is between the two facing planes of atoms. The work of separation parts the two without letting either relax.", "free_sheet": {"structure": "matlockite type", "lattice_A": [3.851, 3.851], "ionisation_energy_eV": 8.152, "electron_affinity_eV": 4.731}, "values": {"electron_barrier_eV": -0.025, "hole_barrier_eV": 3.447, "work_function_of_slab_underside_eV": 4.743, "vacuum_level_change_on_adding_sheet_eV": -0.008, "rigid_work_of_separation_J_per_m2": 0.232, "spacing_between_outer_planes_A": 3.231}, "cells": [{"contact_thickness": "2 layers", "contact_strains": [-0.0213, -0.0213], "area_A2": 59.34, "weight": 0.598, "values": {"electron_barrier_eV": -0.05, "hole_barrier_eV": 3.472, "work_function_of_slab_underside_eV": 4.703, "vacuum_level_change_on_adding_sheet_eV": 0.006, "rigid_work_of_separation_J_per_m2": 0.236, "spacing_between_outer_planes_A": 3.236}, "largest_force_eV_per_A": 0.005, "structure_from_learned_potential": {"cell_A": [[7.703, 0.0, 0.0], [0.0, 7.703, 0.0], [0.0, 0.0, 37.022]], "symbols": ["Bi", "Cl", "Bi", "O", "O", "Cl", "Bi", "Cl", "Bi", "O", "O", "Cl", "Bi", "Cl", "Bi", "O", "O", "Cl", "Bi", "Cl", "Bi", "O", "O", "Cl", "S", "S", "S", "S", "S", "Hf", "Hf", "Hf", "Hf", "Hf", "Si", "Si", "Si", "Si", "Si", "Si", "Si", "Si", "Si", "Si", "Hf", "Hf", "Hf", "Hf", "Hf", "S", "S", "S", "S", "S", "S", "S", "S", "S", "S", "Hf", "Hf", "Hf", "Hf", "Hf", "Si", "Si", "Si", "Si", "Si", "Si", "Si", "Si", "Si", "Si", "Hf", "Hf", "Hf", "Hf", "Hf", "S", "S", "S", "S", "S"], "positions_A": [[6.628, 4.194, 28.621], [8.556, 6.117, 30.018], [8.552, 6.117, 26.092], [6.63, 6.121, 27.352], [8.557, 4.19, 27.345], [6.643, 4.243, 24.668], [6.626, 8.043, 28.621], [8.556, 9.969, 30.018], [8.552, 9.968, 26.095], [6.631, 9.972, 27.345], [8.552, 8.047, 27.345], [6.586, 8.062, 24.664], [10.481, 4.194, 28.622], [12.407, 6.118, 30.022], [12.403, 6.117, 26.084], [10.478, 6.115, 27.352], [12.408, 4.191, 27.351], [10.526, 4.172, 24.651], [10.48, 8.042, 28.621], [12.407, 9.969, 30.018], [12.404, 9.969, 26.093], [10.477, 9.967, 27.345], [12.402, 8.046, 27.352], [10.461, 7.998, 24.658], [6.162, 3.065, 21.443], [3.084, 1.549, 21.442], [0.013, -0.006, 21.438], [4.624, 6.16, 21.48], [1.529, 4.62, 21.446], [3.852, 3.851, 20.459], [0.773, 2.307, 20.445], [5.395, 0.763, 20.456], [2.316, 6.929, 20.458], [6.931, 5.386, 20.457], [4.621, 2.308, 18.312], [1.541, 0.766, 18.31], [6.161, 6.929, 18.313], [3.081, 5.389, 18.314], [-0.002, 3.848, 18.311], [5.391, 4.619, 18.313], [2.311, 3.08, 18.311], [6.932, 1.537, 18.31], [3.852, -0.003, 18.313], [0.77, 6.159, 18.311], [6.162, 3.081, 16.167], [3.081, 1.541, 16.167], [0.0, 0.0, 16.167], [4.622, 6.162, 16.167], [1.541, 4.622, 16.167], [3.852, 3.852, 15.232], [0.77, 2.311, 15.232], [5.392, 0.77, 15.232], [2.311, 6.933, 15.232], [6.933, 5.392, 15.232], [6.162, 3.081, 13.232], [3.081, 1.541, 13.232], [0.0, 0.0, 13.232], [4.622, 6.162, 13.232], [1.541, 4.622, 13.232], [3.852, 3.852, 12.298], [0.77, 2.311, 12.298], [5.392, 0.77, 12.298], [2.311, 6.933, 12.298], [6.933, 5.392, 12.298], [4.622, 2.311, 10.15], [1.541, 0.77, 10.15], [6.162, 6.933, 10.15], [3.081, 5.392, 10.15], [0.0, 3.852, 10.15], [5.392, 4.622, 10.15], [2.311, 3.081, 10.15], [6.933, 1.541, 10.15], [3.852, 0.0, 10.15], [0.77, 6.162, 10.15], [6.162, 3.081, 8.016], [3.081, 1.541, 8.016], [0.0, 0.0, 8.016], [4.622, 6.162, 8.016], [1.541, 4.622, 8.016], [3.852, 3.852, 7.0], [0.77, 2.311, 7.0], [5.392, 0.77, 7.0], [2.311, 6.933, 7.0], [6.933, 5.392, 7.0]]}, "structure_after_dft": {"cell_A": [[7.703, 0.0, 0.0], [0.0, 7.703, 0.0], [0.0, 0.0, 37.022]], "symbols": ["Bi", "Cl", "Bi", "O", "O", "Cl", "Bi", "Cl", "Bi", "O", "O", "Cl", "Bi", "Cl", "Bi", "O", "O", "Cl", "Bi", "Cl", "Bi", "O", "O", "Cl", "S", "S", "S", "S", "S", "Hf", "Hf", "Hf", "Hf", "Hf", "Si", "Si", "Si", "Si", "Si", "Si", "Si", "Si", "Si", "Si", "Hf", "Hf", "Hf", "Hf", "Hf", "S", "S", "S", "S", "S", "S", "S", "S", "S", "S", "Hf", "Hf", "Hf", "Hf", "Hf", "Si", "Si", "Si", "Si", "Si", "Si", "Si", "Si", "Si", "Si", "Hf", "Hf", "Hf", "Hf", "Hf", "S", "S", "S", "S", "S"], "positions_A": [[6.63, 4.194, 28.61], [8.557, 6.118, 29.997], [8.557, 6.117, 26.079], [6.633, 6.121, 27.347], [8.56, 4.19, 27.342], [6.647, 4.23, 24.707], [6.63, 8.043, 28.61], [8.557, 9.97, 29.996], [8.557, 9.969, 26.084], [6.634, 9.973, 27.342], [8.555, 8.046, 27.342], [6.594, 8.058, 24.711], [10.484, 4.194, 28.611], [12.408, 6.118, 29.999], [12.408, 6.118, 26.072], [10.481, 6.115, 27.347], [12.411, 4.19, 27.347], [10.52, 4.178, 24.7], [10.484, 8.042, 28.611], [12.408, 9.97, 29.997], [12.408, 9.97, 26.079], [10.48, 9.967, 27.342], [12.405, 8.046, 27.347], [10.469, 8.006, 24.705], [6.158, 3.066, 21.462], [3.084, 1.555, 21.462], [0.015, -0.003, 21.458], [4.623, 6.163, 21.502], [1.526, 4.626, 21.465], [3.85, 3.854, 20.446], [0.77, 2.311, 20.439], [5.393, 0.768, 20.445], [2.313, 6.934, 20.446], [6.931, 5.391, 20.446], [4.622, 2.311, 18.303], [1.542, 0.77, 18.301], [6.162, 6.931, 18.304], [3.081, 5.393, 18.304], [-0.001, 3.852, 18.301], [5.391, 4.622, 18.304], [2.311, 3.083, 18.301], [6.932, 1.54, 18.301], [3.853, -0.0, 18.304], [0.77, 6.162, 18.303], [6.162, 3.081, 16.138], [3.081, 1.541, 16.138], [0.0, 0.0, 16.138], [4.622, 6.162, 16.138], [1.541, 4.622, 16.138], [3.852, 3.852, 15.221], [0.77, 2.311, 15.221], [5.392, 0.77, 15.221], [2.311, 6.933, 15.221], [6.933, 5.392, 15.221], [6.162, 3.081, 13.248], [3.081, 1.541, 13.248], [0.0, 0.0, 13.248], [4.622, 6.162, 13.248], [1.541, 4.622, 13.248], [3.852, 3.852, 12.331], [0.77, 2.311, 12.331], [5.392, 0.77, 12.331], [2.311, 6.933, 12.331], [6.933, 5.392, 12.331], [4.622, 2.311, 10.167], [1.541, 0.77, 10.167], [6.162, 6.933, 10.167], [3.081, 5.392, 10.167], [0.0, 3.852, 10.167], [5.392, 4.622, 10.167], [2.311, 3.081, 10.167], [6.933, 1.541, 10.167], [3.852, 0.0, 10.167], [0.77, 6.162, 10.167], [6.162, 3.081, 8.025], [3.081, 1.541, 8.025], [0.0, 0.0, 8.025], [4.622, 6.162, 8.025], [1.541, 4.622, 8.025], [3.852, 3.852, 6.994], [0.77, 2.311, 6.994], [5.392, 0.77, 6.994], [2.311, 6.933, 6.994], [6.933, 5.392, 6.994]]}}, {"contact_thickness": "2 layers", "contact_strains": [0.0317, 0.0317], "area_A2": 118.67, "weight": 0.402, "values": {"electron_barrier_eV": 0.012, "hole_barrier_eV": 3.41, "work_function_of_slab_underside_eV": 4.802, "vacuum_level_change_on_adding_sheet_eV": -0.03, "rigid_work_of_separation_J_per_m2": 0.228, "spacing_between_outer_planes_A": 3.224}, "largest_force_eV_per_A": 0.003, "structure_from_learned_potential": {"cell_A": [[7.703, 7.703, 0.0], [-7.703, 7.703, 0.0], [0.0, 0.0, 36.396]], "symbols": ["Bi", "Cl", "Bi", "O", "O", "Cl", "Bi", "Cl", "Bi", "O", "O", "Cl", "Bi", "Cl", "Bi", "O", "O", "Cl", "Bi", "Cl", "Bi", "O", "O", "Cl", "Bi", "Cl", "Bi", "O", "O", "Cl", "Bi", "Cl", "Bi", "O", "O", "Cl", "Bi", "Cl", "Bi", "O", "O", "Cl", "Bi", "Cl", "Bi", "O", "O", "Cl", "S", "S", "S", "S", "S", "S", "S", "S", "S", "Hf", "Hf", "Hf", "Hf", "Hf", "Hf", "Hf", "Hf", "Hf", "Si", "Si", "Si", "Si", "Si", "Si", "Si", "Si", "Si", "Si", "Si", "Si", "Si", "Si", "Si", "Si", "Si", "Si", "Hf", "Hf", "Hf", "Hf", "Hf", "Hf", "Hf", "Hf", "Hf", "S", "S", "S", "S", "S", "S", "S", "S", "S", "S", "S", "S", "S", "S", "S", "S", "S", "S", "Hf", "Hf", "Hf", "Hf", "Hf", "Hf", "Hf", "Hf", "Hf", "Si", "Si", "Si", "Si", "Si", "Si", "Si", "Si", "Si", "Si", "Si", "Si", "Si", "Si", "Si", "Si", "Si", "Si", "Hf", "Hf", "Hf", "Hf", "Hf", "Hf", "Hf", "Hf", "Hf", "S", "S", "S", "S", "S", "S", "S", "S", "S"], "positions_A": [[-1.541, 12.151, 27.993], [0.387, 14.087, 29.389], [0.384, 14.069, 25.46], [-1.539, 14.076, 26.717], [0.386, 12.158, 26.735], [-1.492, 12.129, 24.051], [-1.541, 16.0, 27.99], [0.394, 17.926, 29.38], [0.378, 17.926, 25.46], [-1.531, 17.927, 26.712], [0.386, 16.006, 26.701], [-1.591, 15.989, 24.009], [2.312, 8.298, 27.998], [4.25, 10.224, 29.394], [4.23, 10.223, 25.465], [2.315, 10.224, 26.746], [4.239, 8.295, 26.726], [2.295, 8.34, 24.102], [2.312, 12.151, 27.998], [4.238, 14.081, 29.389], [4.236, 14.072, 25.46], [2.312, 14.078, 26.715], [4.238, 12.154, 26.726], [2.298, 12.1, 24.093], [2.311, 16.002, 27.986], [4.226, 17.926, 29.384], [4.24, 17.926, 25.458], [2.309, 17.926, 26.693], [4.236, 16.005, 26.708], [2.332, 15.946, 23.955], [2.312, 19.853, 27.986], [4.239, 21.772, 29.389], [4.235, 21.78, 25.459], [2.312, 21.776, 26.718], [4.236, 19.849, 26.708], [2.33, 19.91, 23.964], [6.162, 12.151, 27.991], [8.09, 14.063, 29.39], [8.087, 14.079, 25.462], [6.163, 14.075, 26.719], [8.089, 12.144, 26.703], [6.119, 12.161, 24.013], [6.162, 16.001, 27.994], [8.084, 17.927, 29.396], [8.089, 17.926, 25.468], [6.153, 17.927, 26.727], [8.088, 15.995, 26.737], [6.217, 16.018, 24.053], [0.008, 10.267, 20.925], [2.577, 7.688, 20.868], [5.124, 5.144, 20.893], [-2.579, 7.69, 20.89], [0.011, 5.141, 20.905], [2.575, 2.564, 20.901], [-5.127, 5.146, 20.869], [-2.574, 2.564, 20.916], [0.011, -0.011, 20.902], [0.004, 7.7, 19.976], [2.572, 5.133, 19.98], [-2.566, 10.269, 19.976], [-2.564, 5.135, 19.976], [0.006, 2.566, 19.978], [-5.131, 7.702, 19.98], [2.573, 10.269, 19.974], [5.14, 7.7, 19.976], [0.004, 12.839, 19.976], [1.286, 8.988, 17.873], [3.854, 6.42, 17.869], [-1.282, 11.556, 17.875], [-1.281, 6.42, 17.872], [1.286, 3.852, 17.874], [-3.849, 8.988, 17.872], [-3.848, 3.852, 17.872], [-1.281, 1.286, 17.875], [-6.417, 6.422, 17.871], [-1.283, 8.986, 17.875], [1.284, 6.416, 17.871], [3.852, 3.85, 17.872], [-3.851, 6.418, 17.869], [-1.282, 3.849, 17.875], [1.284, 1.283, 17.874], [1.284, 11.553, 17.873], [3.853, 8.986, 17.871], [6.42, 6.418, 17.872], [0.0, 10.271, 15.762], [2.568, 7.703, 15.762], [5.135, 5.135, 15.762], [-2.568, 7.703, 15.762], [0.0, 5.135, 15.762], [2.568, 2.568, 15.762], [-5.135, 5.135, 15.762], [-2.568, 2.568, 15.762], [0.0, 0.0, 15.762], [0.0, 7.703, 14.904], [2.568, 5.135, 14.904], [-2.568, 10.271, 14.904], [-2.568, 5.135, 14.904], [0.0, 2.568, 14.904], [-5.135, 7.703, 14.904], [2.568, 10.271, 14.904], [5.135, 7.703, 14.904], [0.0, 12.838, 14.904], [0.0, 10.271, 13.011], [2.568, 7.703, 13.011], [5.135, 5.135, 13.011], [-2.568, 7.703, 13.011], [0.0, 5.135, 13.011], [2.568, 2.568, 13.011], [-5.135, 5.135, 13.011], [-2.568, 2.568, 13.011], [0.0, 0.0, 13.011], [0.0, 7.703, 12.156], [2.568, 5.135, 12.156], [-2.568, 10.271, 12.156], [-2.568, 5.135, 12.156], [0.0, 2.568, 12.156], [-5.135, 7.703, 12.156], [2.568, 10.271, 12.156], [5.135, 7.703, 12.156], [0.0, 12.838, 12.156], [1.284, 8.987, 10.041], [3.852, 6.419, 10.041], [-1.284, 11.554, 10.041], [-1.284, 6.419, 10.041], [1.284, 3.852, 10.041], [-3.852, 8.987, 10.041], [-3.852, 3.852, 10.041], [-1.284, 1.284, 10.041], [-6.419, 6.419, 10.041], [-1.284, 8.987, 10.041], [1.284, 6.419, 10.041], [3.852, 3.852, 10.041], [-3.852, 6.419, 10.041], [-1.284, 3.852, 10.041], [1.284, 1.284, 10.041], [1.284, 11.554, 10.041], [3.852, 8.987, 10.041], [6.419, 6.419, 10.041], [0.0, 10.271, 7.936], [2.568, 7.703, 7.936], [5.135, 5.135, 7.936], [-2.568, 7.703, 7.936], [0.0, 5.135, 7.936], [2.568, 2.568, 7.936], [-5.135, 5.135, 7.936], [-2.568, 2.568, 7.936], [0.0, 0.0, 7.936], [0.0, 7.703, 7.0], [2.568, 5.135, 7.0], [-2.568, 10.271, 7.0], [-2.568, 5.135, 7.0], [0.0, 2.568, 7.0], [-5.135, 7.703, 7.0], [2.568, 10.271, 7.0], [5.135, 7.703, 7.0], [0.0, 12.838, 7.0]]}, "structure_after_dft": {"cell_A": [[7.703, 7.703, 0.0], [-7.703, 7.703, 0.0], [0.0, 0.0, 36.396]], "symbols": ["Bi", "Cl", "Bi", "O", "O", "Cl", "Bi", "Cl", "Bi", "O", "O", "Cl", "Bi", "Cl", "Bi", "O", "O", "Cl", "Bi", "Cl", "Bi", "O", "O", "Cl", "Bi", "Cl", "Bi", "O", "O", "Cl", "Bi", "Cl", "Bi", "O", "O", "Cl", "Bi", "Cl", "Bi", "O", "O", "Cl", "Bi", "Cl", "Bi", "O", "O", "Cl", "S", "S", "S", "S", "S", "S", "S", "S", "S", "Hf", "Hf", "Hf", "Hf", "Hf", "Hf", "Hf", "Hf", "Hf", "Si", "Si", "Si", "Si", "Si", "Si", "Si", "Si", "Si", "Si", "Si", "Si", "Si", "Si", "Si", "Si", "Si", "Si", "Hf", "Hf", "Hf", "Hf", "Hf", "Hf", "Hf", "Hf", "Hf", "S", "S", "S", "S", "S", "S", "S", "S", "S", "S", "S", "S", "S", "S", "S", "S", "S", "S", "Hf", "Hf", "Hf", "Hf", "Hf", "Hf", "Hf", "Hf", "Hf", "Si", "Si", "Si", "Si", "Si", "Si", "Si", "Si", "Si", "Si", "Si", "Si", "Si", "Si", "Si", "Si", "Si", "Si", "Hf", "Hf", "Hf", "Hf", "Hf", "Hf", "Hf", "Hf", "Hf", "S", "S", "S", "S", "S", "S", "S", "S", "S"], "positions_A": [[-1.541, 12.139, 28.04], [0.384, 14.078, 29.424], [0.384, 14.061, 25.506], [-1.542, 14.065, 26.771], [0.383, 12.146, 26.786], [-1.507, 12.123, 24.147], [-1.543, 15.99, 28.036], [0.39, 17.916, 29.416], [0.381, 17.917, 25.501], [-1.534, 17.916, 26.765], [0.384, 15.995, 26.756], [-1.58, 15.984, 24.116], [2.309, 8.289, 28.044], [4.248, 10.214, 29.429], [4.232, 10.213, 25.508], [2.313, 10.213, 26.795], [4.236, 8.284, 26.779], [2.296, 8.322, 24.184], [2.309, 12.138, 28.043], [4.234, 14.071, 29.424], [4.236, 14.063, 25.506], [2.309, 14.066, 26.769], [4.236, 12.143, 26.778], [2.297, 12.1, 24.177], [2.31, 15.99, 28.031], [4.222, 17.916, 29.42], [4.24, 17.916, 25.504], [2.307, 17.916, 26.75], [4.234, 15.992, 26.763], [2.321, 15.958, 24.081], [2.31, 19.843, 28.032], [4.236, 21.762, 29.425], [4.235, 21.77, 25.506], [2.31, 21.767, 26.772], [4.235, 19.84, 26.764], [2.32, 19.881, 24.088], [6.16, 12.14, 28.036], [8.086, 14.052, 29.425], [8.087, 14.069, 25.506], [6.16, 14.064, 26.772], [8.087, 12.134, 26.758], [6.129, 12.148, 24.118], [6.162, 15.991, 28.04], [8.08, 17.917, 29.433], [8.088, 17.916, 25.509], [6.152, 17.916, 26.78], [8.086, 15.984, 26.788], [6.2, 16.005, 24.149], [0.008, 10.269, 20.943], [2.574, 7.688, 20.875], [5.119, 5.148, 20.902], [-2.584, 7.691, 20.898], [0.009, 5.146, 20.917], [2.572, 2.566, 20.913], [-5.129, 5.151, 20.879], [-2.58, 2.566, 20.93], [0.01, -0.01, 20.914], [0.001, 7.7, 19.962], [2.568, 5.136, 19.962], [-2.572, 10.27, 19.964], [-2.57, 5.138, 19.962], [0.002, 2.567, 19.967], [-5.135, 7.702, 19.962], [2.569, 10.27, 19.961], [5.133, 7.7, 19.962], [0.002, 12.842, 19.962], [1.283, 8.987, 17.862], [3.852, 6.419, 17.857], [-1.284, 11.554, 17.866], [-1.284, 6.419, 17.861], [1.282, 3.85, 17.863], [-3.851, 8.988, 17.861], [-3.851, 3.851, 17.861], [-1.283, 1.285, 17.865], [-6.42, 6.419, 17.859], [-1.284, 8.987, 17.865], [1.283, 6.419, 17.859], [3.852, 3.85, 17.861], [-3.851, 6.419, 17.857], [-1.283, 3.85, 17.866], [1.282, 1.286, 17.862], [1.283, 11.554, 17.863], [3.852, 8.987, 17.86], [6.42, 6.419, 17.861], [0.0, 10.271, 15.731], [2.568, 7.703, 15.731], [5.135, 5.135, 15.731], [-2.568, 7.703, 15.731], [0.0, 5.135, 15.731], [2.568, 2.568, 15.731], [-5.135, 5.135, 15.731], [-2.568, 2.568, 15.731], [0.0, 0.0, 15.731], [0.0, 7.703, 14.885], [2.568, 5.135, 14.885], [-2.568, 10.271, 14.885], [-2.568, 5.135, 14.885], [0.0, 2.568, 14.885], [-5.135, 7.703, 14.885], [2.568, 10.271, 14.885], [5.135, 7.703, 14.885], [0.0, 12.838, 14.885], [0.0, 10.271, 12.995], [2.568, 7.703, 12.995], [5.135, 5.135, 12.995], [-2.568, 7.703, 12.995], [0.0, 5.135, 12.995], [2.568, 2.568, 12.995], [-5.135, 5.135, 12.995], [-2.568, 2.568, 12.995], [0.0, 0.0, 12.995], [0.0, 7.703, 12.149], [2.568, 5.135, 12.149], [-2.568, 10.271, 12.149], [-2.568, 5.135, 12.149], [0.0, 2.568, 12.149], [-5.135, 7.703, 12.149], [2.568, 10.271, 12.149], [5.135, 7.703, 12.149], [0.0, 12.838, 12.149], [1.284, 8.987, 10.018], [3.852, 6.419, 10.018], [-1.284, 11.554, 10.018], [-1.284, 6.419, 10.018], [1.284, 3.852, 10.018], [-3.852, 8.987, 10.018], [-3.852, 3.852, 10.018], [-1.284, 1.284, 10.018], [-6.419, 6.419, 10.018], [-1.284, 8.987, 10.018], [1.284, 6.419, 10.018], [3.852, 3.852, 10.018], [-3.852, 6.419, 10.018], [-1.284, 3.852, 10.018], [1.284, 1.284, 10.018], [1.284, 11.554, 10.018], [3.852, 8.987, 10.018], [6.419, 6.419, 10.018], [0.0, 10.271, 7.917], [2.568, 7.703, 7.917], [5.135, 5.135, 7.917], [-2.568, 7.703, 7.917], [0.0, 5.135, 7.917], [2.568, 2.568, 7.917], [-5.135, 5.135, 7.917], [-2.568, 2.568, 7.917], [0.0, 0.0, 7.917], [0.0, 7.703, 6.963], [2.568, 5.135, 6.963], [-2.568, 10.271, 6.963], [-2.568, 5.135, 6.963], [0.0, 2.568, 6.963], [-5.135, 7.703, 6.963], [2.568, 10.271, 6.963], [5.135, 7.703, 6.963], [0.0, 12.838, 6.963]]}}], "run_times": ["starting structure from the learned potential PET-MAD, 2 runs (84 to 156 atoms): 33 to 41 s each on 16 vCPUs (Intel Xeon).", "r²SCAN+rVV10 relaxation in our DFT code (84 atoms): 695 s on 16 vCPUs (AMD EPYC).", "r²SCAN+rVV10 single point in our DFT code, 2 runs (84 to 156 atoms): 174 to 374 s each on 60 vCPUs (AMD EPYC).", "r²SCAN+rVV10 single points on the whole and its two parts in our DFT code (84 atoms): 277 s on 16 vCPUs (Intel Xeon).", "r²SCAN+rVV10 relaxation in our DFT code (156 atoms): 866 s on 60 vCPUs (AMD EPYC).", "r²SCAN+rVV10 single points on the whole and its two parts in our DFT code (156 atoms): 437 s on 60 vCPUs (AMD EPYC).", "HSE06 run on the free sheet of BiOCl for its spin–orbit shifts, without the coupling, started from r²SCAN, in our DFT code (6 atoms): 737 s on 16 vCPUs (Intel Xeon).", "HSE06 run on the free sheet of BiOCl for its spin–orbit shifts, with the coupling, started from r²SCAN, in our DFT code (6 atoms): 1,462 s on 16 vCPUs (Intel Xeon)."]}